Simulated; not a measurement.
{"formula": "AgAlTeSe", "space_group": "Cc", "property": "spin–orbit splittings at the band edges", "method": {"name": "r²SCAN with spin–orbit coupling", "program": "dft", "known_error": "In our tests on 11 semiconductors with no atom heavier than tellurium, r²SCAN's split-off energies were typically 5% under the measured ones (in Carrier and Wei, arXiv:cond-mat/0403409), while its gaps are usually too narrow, and its spin splittings have had only one test against measurement (Sakano et al., arXiv:1205.3005)."}, "notes": ["The bands, and so the gap, were made self-consistent with spin–orbit coupling, with no atom moved.", "Coordinates of k are in the reciprocal axes of the conventional cell.", "The remaining notes are on the crystal's structure and ground state.", "r²SCAN+rVV10 puts Cu's and Ag's filled d levels too high, so such a compound's gap is typically 0.6 to 1.1 eV too narrow, and can close."], "caution": "Some of these results are doubtful; see the notes after them.", "values": {"r²SCAN_gap_without_the_coupling_eV": 1.71, "r²SCAN_gap_with_the_coupling_eV": 1.63, "valence_top_at": "near k = (0.03, 0.03, −0.02)", "conduction_bottom_at": "Γ", "valence_spin_splitting_meV": 21, "valence_spin_splitting_coefficient_α_eV_Å": 0.39, "conduction_spin_splitting_meV": 0, "conduction_spin_splitting_coefficient_α_eV_Å": 0.14}, "structure": {"cell": {"a": 8.705, "b": 8.71, "c": 7.09, "beta": 126.13}, "sites": [["Ag", "4a", 0, 0.1357, 0], ["Al", "4a", 0.023, 0.3859, 0.4986], ["Te", "4a", 0.1528, 0.1362, 0.7495], ["Se", "4a", 0.1247, 0.3927, 0.2487]], "relaxed_in": "r²SCAN+rVV10", "starting_structure": "a calculated one from the Open Quantum Materials Database"}, "ground_state": {"method": "r²SCAN+rVV10", "program": "dft", "energy_above_hull_meV_per_atom": 25, "magnetic_order": "none"}, "notes_on_the_results": {"notes": ["Without the coupling, the valence edge at Γ has three levels within 322 meV. With it, the second pair of levels there lies 240 meV lower than the first, and the third 605 meV lower. The closest fit to one threefold level has a split-off energy of 429 meV. That doesn't count as a value, since levels so far apart may be unrelated, and fit by chance.", "Without the coupling, the conduction edge isn't a threefold level that lies clear of the other bands, so it gets no split-off energy.", "Spins at the valence edge: the band's two branches lie 21 meV apart. The edge lies 0.029 Å⁻¹ from Γ, where time reversal makes them meet, and 4.7 meV higher than the band there. Near Γ they part by 2αk, with a linear coefficient α of 0.39 eV Å across [1 0 3] and next to nothing along it. The spins turn the opposite way to k as k goes round the point, in Dresselhaus's pattern. Their component along any one axis makes up at most 52% of their squared length, with each direction of k weighted by its splitting squared. By the same measure, Rashba's pattern makes up 4%.", "Spins at the conduction edge: the band's two branches lie within 1 meV of each other. Near Γ they part by 2αk, with a linear coefficient α of 0.14 eV Å roughly along [2 0 3], 0.10 along [0 1 0], and next to nothing at right angles to both. The spins circle round the point at right angles to k, in Rashba's pattern. Their component along any one axis makes up at most 67% of their squared length, with each direction of k weighted by its splitting squared. By the same measure, Rashba's pattern makes up 88%."]}, "run_times": {"this_property": ["r²SCAN single point, 2 runs (8 atoms): 9 s (48 k-points) and 17 s (180 k-points) on 4 vCPUs (AMD EPYC).", "r²SCAN single point with band energies, 2 runs (8 atoms, 48 k-points): 8 s (bands at 5 k-points) and 24 s (bands at 106 k-points) on 4 vCPUs (AMD EPYC).", "r²SCAN+SOC single point with band energies (8 atoms, 48 k-points, with a search for the band edges over many further k-points): 34 s on 16 vCPUs (AMD EPYC).", "Together these used 13 vCPU-minutes."]}}